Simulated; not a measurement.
{"fragment": "Rh(acac)", "formula": "RhC5H7O2", "abbreviations": {"acac": "acetylacetonate, C5H7O2"}, "face": "Rh(211)", "about": "Part of a network of reactions for the thermal atomic layer deposition of Rh on itself. The slab was cut from the crystal at rev-vdW-DF2's lattice (a = 3.811 Å), and is 8.4 Å thick, with its lowest 50% of atoms held. It has (111) terraces three atoms wide, between (100) steps. In rev-vdW-DF2's tests of this slab with Cl, CO and an adatom, a finer k-mesh than the energies' moved an energy of adsorption by up to 0.02 eV (1.3%), a wider cell (where the site was the same) by 0.006 eV (0.4%), and more held layers by 0.03 eV (1.7%), where the percentages are of those energies' mean size. The clean slab has no moment in rev-vdW-DF2, but r²SCAN+rVV10 has a magnetic state that is 2 meV an atom lower, which isn't used.", "method": "Plane-wave PAW DFT. rev-vdW-DF2 made the structures and vibrations, from starts that learned potentials proposed, and r²SCAN+rVV10, optB88-vdW and RPBE are single points on those structures. optB88-vdW is close kin to rev-vdW-DF2, so their agreement shows little, and RPBE has no dispersion, so it binds large fragments too weakly. A star marks what is adsorbed. Each fragment is alone in its cell on a clean face, where a film that grows is crowded and rough. Energies are electronic, with no zero-point energy unless they say so. The slab is Rh72, with its lowest 36 atoms held, in a cell of 1.07 nm² by 25 Å, with a dipole correction. Its k-mesh is 2×2 shifted for structures and 3×3 for energies, which are extrapolated from a Gaussian smearing of 0.2 eV. Each energy had a search for lower electronic states. rev-vdW-DF2's also tested for a magnet, and the other methods have spin only where it found one. Free molecules and solids were relaxed in rev-vdW-DF2 too, in cells and meshes of their own, and each method has one cutoff for them and the slab. Atoms count as bonded within 1.22 times the sum of their covalent radii plus 0.1 Å, and hollows of different stacking aren't told apart. Wavenumbers are with the slab held still, so by the reduced mass the stretch of a bond to one of its atoms is too low, by up to about half where that atom is much the lighter.", "search": "The learned potential PET-MAD relaxed 112 starts, which were made by docking it at random sites. It then tried 96 changes to the lowest. Another learned potential relaxed 144 more starts. DFT relaxed 5 of the proposed structures.", "known_errors": ["Against 9 binding energies of H, O and small molecules on Ru, Rh and Ir, derived from measurements, the mean absolute error was 0.33 eV (29% of the mean size) in rev-vdW-DF2, 0.49 (43%) in r²SCAN+rVV10, 0.33 (29%) in optB88-vdW and 0.29 (25%) in RPBE. In rev-vdW-DF2, all of them were too strong. RPBE's error is mostly that of NH₃ and two alkanes, which it binds too weakly or not at all. In rev-vdW-DF2, 7 differences between them of over 0.2 eV (0.61 on average) were 25% off, and 100% had the right sign. So rev-vdW-DF2 missed our pass mark (0.2 eV and 25%, with differences under 50% off and 85% right in sign). Trends between faces are barely tested. No measured case had a halogen, a precursor or a large ligand, or was on Mo or a compound.", "In all 26 whole reactions that were checked against tabulated enthalpies (of metal halides, carbonyls and RuO₄), all four methods put the way from the gaseous precursor to the film too far uphill, by a mean 1.6 to 1.9 eV a molecule (47% to 57% of the mean size). Their spread doesn't show this error, and how it's shared among the steps is unknown.", "A random 75 early fragments were searched again, about three times as hard and from another seed. In rev-vdW-DF2 that found a state over 0.1 eV lower (3% of a mean formation energy) in 6 of them, by at most 0.8 eV. The larger ones among them had had about 50 to 65 starts on PET-MAD, where later ones have 112."], "first_starts_that_became_something_else_on_PET-MAD": {"RhH(CH3C(O)CC(CH3)O)*": 3, "Rh(CH3C(CH)O)(CH3CO)*": 2}, "formation_energy_eV": {"reaction": "Rh(solid) + 5 CH4(g) + 2 H2O(g) → Rh(acac)* + 8.5 H2(g)", "rev-vdW-DF2": 3.99, "r²SCAN+rVV10": 4.3, "optB88-vdW": 3.81, "RPBE": 6.24, "range": "2.43 eV, 53% of their mean size (0.49 eV without RPBE)", "signs": "agree"}, "in_rev-vdW-DF2": {"bonded": "Rh to 5 Rh; C to 1 Rh (×2); O to 1 Rh", "bonds_to_the_slab_Å": {"Rh1–Rh(s)": [2.54, 2.6, 2.62, 2.63, 2.73], "C6–Rh(s)": [2.15], "O7–Rh(s)": [2.18], "C8–Rh(s)": [2.19]}, "own_bonds_Å": {"C2–C6": 1.51, "Rh1–O7": 2.17, "C6–O7": 1.36, "C6–C8": 1.45, "C8–C10": 1.45, "C10–C11": 1.5, "Rh1–O15": 2.08, "C10–O15": 1.27}, "bader_charge_e": -0.19, "bader_charges_e": {"Rh1": 0.39, "C2": 0.03, "C6": 0.52, "O7": -0.98, "C8": -0.12, "C10": 0.81, "C11": 0.01, "O15": -1.06}, "work_function_eV": {"clean": 5.15, "with_it": 4.42}, "d_band_centre_of_the_bonded_atoms_when_clean_eV": -1.76, "largest_move_of_a_slab_atom_Å": 0.14, "wavenumbers_cm-1": "45 71 76 98 101 142 161 172 194 201 227 256 290 320 379 400 499 528 576 635 812 851 895 970 988 993 999 1127 1198 1233 1338 1346 1379 1406 1408 1422 1426 1477 2919 2938 2975 3002 3027 3033 3060", "poses_and_their_eV_above_it_on_the_structures_mesh": [["Rh to 5 Rh; C to 1 Rh (×2); O to 1 Rh", 0.0], ["Rh to 5 Rh; C to 1 Rh (×2); O to 1 Rh", 0.05], ["Rh to 5 Rh; O to 1 Rh; C to 1 Rh (×2)", 0.17], ["Rh to 5 Rh; C to 1 Rh; H to 1 Rh", 0.56]], "structure_Å": "Rh1 0.00 0.00 0.77; C2 -2.74 -2.76 2.62; H3 -2.38 -3.65 2.08; H4 -2.49 -2.89 3.69; H5 -3.83 -2.70 2.51; C6 -2.06 -1.52 2.10; O7 -0.71 -1.62 2.02; C8 -2.75 -0.25 2.25; H9 -3.77 -0.32 2.62; C10 -2.12 1.05 2.40; C11 -2.92 2.18 2.99; H12 -2.64 2.30 4.05; H13 -2.67 3.11 2.47; H14 -4.00 2.00 2.94; O15 -0.92 1.30 2.10; Rh(s) -1.08 0.94 -1.41; Rh(s) 1.04 -0.79 -1.42; Rh(s) 1.33 1.74 -0.66; Rh(s) -0.32 -2.51 0.07; Rh(s) -2.54 -0.79 0.13"}, "run_times": ["a search for a fragment's poses with the learned potential PET-MAD (87 atoms): 941 s on 16 vCPUs (AMD EPYC).", "relaxations with a learned potential, and not DFT (87 atoms): 31 s on one shared H100.", "rev-vdW-DF2 relaxation of a slab, 6 runs (72 to 87 atoms): 34 to 1,093 s each on 16 vCPUs (AMD EPYC, Intel Xeon).", "rev-vdW-DF2 single point on a slab, with a search for lower electronic states, 3 runs (72 to 87 atoms): 25 to 363 s each on 16 vCPUs (AMD EPYC).", "r²SCAN+rVV10 single point on a slab, with a search for lower electronic states, 2 runs (72 to 87 atoms): 122 to 179 s each on 16 vCPUs (AMD EPYC).", "optB88-vdW single point on a slab, with a search for lower electronic states, 2 runs (72 to 87 atoms): 38 to 199 s each on 16 vCPUs (AMD EPYC, Intel Xeon).", "RPBE single point on a slab, with a search for lower electronic states, 2 runs (72 to 87 atoms): 29 to 43 s each on 16 vCPUs (AMD EPYC).", "rev-vdW-DF2 force constants of an adsorbate by finite differences in the DFT code, 3 runs (87 atoms): 598 to 1,051 s each on 16 vCPUs (AMD EPYC, Intel Xeon)."]}